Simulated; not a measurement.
{"formula": "TiIr", "space_group": "P4/mmm", "property": "plasma frequency and Fermi velocity", "method": {"name": "r²SCAN", "program": "The DFT code and BoltzTraP2 26.3.1", "known_error": "In our tests on 28 metals, its plasma frequencies missed the measured ones by 13% in the median and were mostly too high, most of all in the magnets Fe and FeSn, at 1.7 and 2.6 times the measured."}, "notes": ["BoltzTraP2 interpolated the bands from 546 irreducible k-points. The sums over the Fermi surface are at 300 K, without spin–orbit coupling. The plasma frequency is Drude's, unscreened. All electrons are taken to have one mean free path λ, which isn't calculated. Correlations that make electrons heavier are left out.", "The remaining notes are on the crystal's structure and ground state.", "A real form can lie above another if it is made at high pressure or temperature. DFT can also misrank two forms, as r²SCAN puts rutile above anatase, and hcp Co above bcc."], "structure": {"cell": {"a": 2.925, "c": 3.475}, "sites": [["Ti", "1a", 0, 0, 0], ["Ir", "1d", 0.5, 0.5, 0.5]], "relaxed_in": "r²SCAN", "starting_structure": "a measured one from the Crystallography Open Database"}, "values": {"plasma_frequency_eV": 6.19, "rms_fermi_velocity_1e5_m_per_s": 4.78, "resistivity_times_mean_free_path_1e-16_ohm_m2": 6.83, "lowest_plasma_frequency_eV": 5.61, "highest_plasma_frequency_eV": 7.22, "resistivity_times_mean_free_path_along_best_axis_1e-16_ohm_m2": 5.29, "resistivity_times_mean_free_path_along_worst_axis_1e-16_ohm_m2": 8.0}, "ground_state": {"method": "r²SCAN", "program": "dft", "energy_above_hull_meV_per_atom": 24, "magnetic_order": "none"}, "notes_on_the_results": {"notes": ["The plasma frequency is 5.61 eV in the ab plane and 7.22 along c, with a root mean square of 6.19.", "The resistivity times λ is 8.00 × 10⁻¹⁶ Ω m² in the ab plane and 5.29 along c, with a harmonic mean of 6.83.", "The remaining notes are on the crystal's structure and ground state.", "The crystal lies 24 meV per atom above another structure of this formula, one from OQMD in space group Cmmm."]}, "run_times": {"this_property": ["r²SCAN single point with band energies, 3 runs (2 atoms, 1,400 k-points): from 2 s (bands at 224 k-points) to 4 s (bands at 546 k-points) on 4 vCPUs (AMD EPYC), summing to 9 s.", "BoltzTraP2, band interpolation and Boltzmann transport, 2 runs (2 atoms, 4 bands): 10 s (224 irreducible k-points) and 11 s (546 irreducible k-points) on 4 vCPUs (AMD EPYC).", "Together these used 2.0 vCPU-minutes."]}}